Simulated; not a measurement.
{"formula": "NO3Br", "space_group": "P2_12_12_1", "property": "orbital make-up of the electronic states", "method": {"name": "r²SCAN+rVV10, with Löwdin's projections of the states", "program": "our DFT code", "known_error": "In our tests on 61 crystals, our DFT code and VASP agreed within 0.05 eV on a centre and 1 point on a share nine times in ten, but another choice of orbitals often changes a share by 10 to 60% of itself, and typically moves a centre by 0.1 eV, or by 0.3 for an early metal's d and 0.7 for a metal's p."}, "notes": ["Our DFT code projects the states on free atoms' orbitals, made orthogonal by Löwdin's method, and our own script averages over energy, so counts and shares are approximate.", "A shell's centre is the mean energy of the middle 80% of its filled states, over all its element's atoms, and its marks are the means around their 10% and 90% points. Its count includes its share of the bonds, so a formally empty shell has one too.", "What a shell has below the lowest energy that is counted, as in the 2s bands of N, O and F, is left out, so its count can be short.", "Energies are from the valence-band top, and states are counted down to −12 eV. A shell may have gaps between its marks, so its centre is a mean and needn't be a level. Weight in a distant band can pull a mark far out, and the centre too.", "The shares of the highest filled and the lowest empty state are means over any states that are degenerate with them. Those within 0.3 eV can differ, since a flatter band nearby can outweigh that state.", "The rest of the states lies in shells that aren't named, such as most elements' outer s, or in no orbital, as between the atoms.", "These states are calculated without spin–orbit coupling, which would split Br 4p.", "The remaining notes are on the crystal's structure and ground state.", "The gap in r²SCAN+rVV10 is typically 20 to 30% too narrow, by our tests."], "values": {"filled_shells": {"N 2p": {"electrons_per_atom": 1.8, "centre_eV": -8.51, "lower_mark_eV": -9.0, "upper_mark_eV": -7.4}, "Br 4p": {"electrons_per_atom": 4.6, "centre_eV": -1.52, "lower_mark_eV": -5.7, "upper_mark_eV": -0.3}, "O 2p": {"electrons_per_atom": 4.3, "centre_eV": -4.19, "lower_mark_eV": -9.0, "upper_mark_eV": -1.4}}, "shares_within_0.3_eV_of_the_valence_band_top_percent": {"Br 4p": 81, "O 2p": 19}, "shares_within_0.3_eV_of_the_conduction_band_bottom_percent": {"Br 4p": 63, "O 2p": 23, "N 2p": 3, "the rest": 11}, "shares_of_the_highest_filled_state_percent": {"Br 4p": 86, "O 2p": 14}, "shares_of_the_lowest_empty_state_percent": {"Br 4p": 65, "O 2p": 20, "N 2p": 2, "the rest": 13}}, "structure": {"cell": {"a": 4.078, "b": 6.507, "c": 11.492}, "sites": [["N", "4a", 0.1722, 0.0131, 0.4719], ["Br", "4a", 0.2394, 0.0202, 0.2308], ["O", "4a", 0.0287, 0.0745, 0.5618], ["O", "4a", 0.0319, 0.0945, 0.3768], ["O", "4a", 0.0988, 0.1008, 0.9669]], "relaxed_in": "r²SCAN+rVV10", "starting_structure": "a calculated one from the Materials Project"}, "ground_state": {"method": "r²SCAN+rVV10", "program": "our DFT code", "energy_above_hull_meV_per_atom": 40, "magnetic_order": "none"}, "run_times": {"this_property": ["Our DFT code, r²SCAN+rVV10 single point with density of states (20 atoms, 72 k-points, 630-point k-mesh for the density of states): 36 s on 16 vCPUs (AMD EPYC)."]}}